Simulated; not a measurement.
{"property": "core-level binding energies and their shifts (XPS)", "surface": "α-cristobalite SiO₂(101) with 4.9 single silanols per nm²", "species": "What this step leaves on the surface.", "step": "Oxidant's insertion, on α-cristobalite SiO₂(101) with 4.9 single silanols per nm²: first ScCp₃ binds at O–H and loses Cp as CpH; and in this step O₃ adds across a C–C bond of the grafted group's Cp", "equation": "O–Sc(C₅H₅)₂* + O₃ → O–Sc(C₅H₅)(C₅H₅O₃)*", "notation": "A star marks what is bound to the surface. The atoms before a grafted atom count the surface's hydrogens that its ligands have taken, and it may be bonded to more. Cp is cyclopentadienyl.", "molecules": ["ScCp₃, tris(cyclopentadienyl)scandium", "O₃, ozone"], "structure_from": "r²SCAN+rVV10 in our DFT code relaxed it, after a search with a learned potential. In that functional the step's energy is -1.34 eV, where a negative one is downhill. That doesn't show that the step occurs, and the product may have lower forms.", "series": ["Core levels after a step on α-cristobalite SiO₂(101) with 4.9 single silanols per nm²: first M(C₅H₅)₃ binds at O–H and loses Cp as CpH; and in this step O₃ adds across a C–C bond of the grafted group's Cp, changing the central atom M"], "slab": "The slab was cut from the bulk crystal, with two sheets of tetrahedra. Its lowest layers are held at the bulk's places, and their cut bonds are capped with H. Its top was annealed with the learned potential PET-MAD-S 1.6, and r²SCAN+rVV10 then chose among several forms. Here its cell has 67 O, 32 Si, 25 H, Sc and 10 C in all, on 1.63 nm², which makes 0.61 of the added species per nm².", "definition": "A binding energy is the energy that takes one electron out of that atom's core shell, with the other electrons relaxed and the nuclei held, as in the main line of an X-ray photoelectron spectrum (XPS). It counts from the clean face's vacuum level, with the substrate's own lines held where they are on the clean face, as spectra are aligned in practice. A measured spectrum counts from the sample's Fermi level, and so lies several eV lower, so it's the distances between the lines here, the substrate's included, that compare with one. A shift is this line less the other, so that a positive one is a higher binding energy. Its initial-state part is the change in the depth of the shell's Kohn–Sham level without a hole, and its final-state part is the rest, which is negative where the hole is better screened. Satellites, multiplets and vibrations are left out.", "method": "Plane-wave PAW DFT in VASP 6.6.1, in r²SCAN, HSE06 and PBEsol, all on that one structure, with a cutoff of 450 eV, real-space projectors, Gaussian smearing of 0.05 eV, the Γ point, and the Coulomb kernel cut off across the vacuum. The PAW files are O, Si_GW, H, Sc_sv and C. Each energy is the difference of two self-consistent total energies, with and without the hole (ΔSCF). The hole is spherical and has no spin, and the rest of the core is frozen. The runs have no spin. The electron leaves the slab. Our own classical correction turns the thin slab, with a hole in every cell, into a thick solid with one hole. It treats the hole as a charge in a layered dielectric (after Komsa and Pasquarello, Phys. Rev. Lett. 110, 095505, 2013), whose permittivity is the slab's own answer to a field in r²SCAN. With a hole the bands' fillings are held, with few or no empty bands, so VASP's warnings of too few bands and of their order are expected. The energy is minimised until a step gains under 3 meV, or for at most 16 steps (twice, if those still gain over 30), in PBEsol from the ground state's orbitals, and then in each other functional from the last one's. That aims at the state which grows out of the ground state, though where the hole pulls an empty level down, electrons can drift into it. Charges are Bader's, from critic2, and count the hole's own. They're only a rough guide to a shift, since a hole makes its atom's basin swell, and the border between two atoms of one element moves easily. So a species' gain of Bader electrons overstates what the hole draws from the slab, most of all where its atom is bonded to the surface. A bond here is a distance within about 0.4 Å of the sum of two covalent radii.", "scale": "The calculation gives only differences, so each functional is made to match one measured line of each element, which no shift depends on: Sc 2p3/2 at 398.3 eV from the Fermi level in scandium (as given by NIST Technical Note 1289), with HSE06 made to match r²SCAN on ScCp3 gas instead; O 1s at 539.9 eV in H2O gas (as given by Ozaki et al., 2016); C 1s at 290.84 eV in CH4 gas (as given by Wang and Chong, 2025); Si 2p3/2 at 107.1 eV in SiH4 gas (our estimate from the 107.3 eV that Ozaki et al., 2016 give for Si 2p, which we take for the doublet's centre). ", "known_errors": "Our lab check was on OH, water and small molecules on oxides, half of them on TiO₂. r²SCAN missed 14 measured shifts between two lines of one element in one sample by 0.30 eV on average, or 11% of their mean size (HSE06 by 0.31 eV and PBEsol by 0.29 eV), and by 1.1 at most, and had the right sign in 14 of the 14 of 0.2 eV or more. It missed 4 distances between lines of unlike elements by 0.34 eV on average, or 0.16% (HSE06 by 0.26 eV and PBEsol by 0.53 eV), and by 0.5 at most. That met our own marks. It had no case like this one, with such a species on this sort of substrate, so these values' errors may be larger. A transition metal's own line in a compound is less sure: r²SCAN missed 6 measured shifts of Ti, Cr, Fe and Co between gases by 0.45 eV on average, or 18% (HSE06 by 0.30 eV). The scale of Sc is set in a metallic crystal, and carries over to other materials less well. On such scales r²SCAN's binding energies of gases were off from measurements by -0.1 to +0.1 eV for Sn, -1.2 to -0.3 eV for Ti, -1.1 to -0.3 eV for Cr, +0.3 to +0.4 eV for Fe and +0.2 to +0.9 eV for Co (at most 0.3%), and no other element was tested. A distance between such a line and another element's has that error too, and shifts between like compounds should be surer. On the molecules by which we chose the PAW files, r²SCAN's shifts differed on average from those of all-electron PySCF, whose whole core relaxes, by 0.06 eV for Sc (3%; 3 molecules; 0.05 eV in the final-state part alone), 0.03 eV for O (2%; 8 molecules; 0.05 eV in the final-state part alone), 0.05 eV for C (1%; 10 molecules; 0.03 eV in the final-state part alone) and 0.18 eV for Si (7%; 6 molecules; 0.11 eV in the final-state part alone). In tests on a few insulators and semiconductors, a line moved by 0.03 eV on average and 0.16 at most with the holes twice as far apart, at the same coverage (21 holes, in PBEsol); by 0.03 eV on average and 0.10 at most with a thicker slab (9 holes, in PBEsol); by 0.01 eV on average and 0.08 at most with a finer k-mesh (15 holes, in PBEsol); by 0.03 eV on average and 0.13 at most with a cutoff of 600 eV and exact projectors (9 holes, in r²SCAN). Between our thin slabs of one compound, the distance of the substrate's own lines from each other varies by up to about 0.4 eV (0.7 in SrTiO₃). No shift of a surface species from a free molecule was checked against measurements, and such a one also has the error of the face's vacuum level. The lines are for this coverage, and include the field of the species in the other cells. In three PBEsol tests outside metals, a quarter of the coverage moved a line by 0.14 to 0.37 eV, or 14 to 27% of the species' change to the vacuum level. A line also depends on its structure: bonds 0.02 Å shorter moved one molecule's Hf 4f by 0.22 eV.", "substrate": {"about": "Its own lines are of a hole on one atom near the clean slab's middle, which is only 4 Å under its outermost atoms, moved by their initial-state shifts to the mean of that element's atoms there.", "binding_energy_eV": {"Si 2p3/2": {"r²SCAN": 108.64, "HSE06": 108.69, "PBEsol": 108.4}, "O 1s": {"r²SCAN": 537.97, "HSE06": 537.95, "PBEsol": 537.94}}, "electronic_permittivity_in_the_slab's_middle_in_r²SCAN": 2.2, "change_of_the_vacuum_level_from_the_clean_face's_in_r²SCAN_eV": -0.08}, "lines": [{"line": "Sc 2p3/2", "atom": "Sc1", "which_is": "Sc in C10H10O3Sc, bonded to 6 C, and to 2 O of the surface", "atoms_like_it_with_itself": 1, "bond_lengths_ang": {"C": [2.31, 2.45, 2.46, 2.47, 2.48, 2.49], "surface O": [1.95, 2.23]}, "height_over_the_clean_face's_outermost_heavy_atom_ang": 1.1, "binding_energy_eV": {"r²SCAN": 405.81, "HSE06": 405.85, "PBEsol": 405.65}, "shifts": [{"from": "free ScCp3's Sc bonded to 15 C", "eV": {"r²SCAN": 0.07, "HSE06": 0.11, "PBEsol": 0.04}, "initial-state_part_in_r²SCAN_eV": 0.1, "final-state_part_in_r²SCAN_eV": -0.03}], "in_r²SCAN": {"bader_charge_without_and_with_the_hole_e": [1.93, 1.82], "species'_gain_of_bader_electrons_with_the_hole": 0.27, "correction_for_the_hole's_images_already_included_eV": 2.24}}, {"line": "O 1s", "atom": "O2", "which_is": "O in C10H10O3Sc, bonded to 2 O", "atoms_like_it_with_itself": 1, "bond_lengths_ang": {"O": [1.43, 1.47]}, "height_over_the_clean_face's_outermost_heavy_atom_ang": 1.2, "doubt": "Its energy was slow to settle, probably as electrons drifted into a level that the hole pulls down. So every functional's value may include some or all of that transfer, and a measured line may be split, or lie higher. ", "binding_energy_eV": {"r²SCAN": 539.58, "HSE06": 539.91, "PBEsol": 539.55}, "shifts": [{"from": "the substrate's own line", "eV": {"r²SCAN": 1.61, "HSE06": 1.96, "PBEsol": 1.61}, "initial-state_part_in_r²SCAN_eV": 2.77, "final-state_part_in_r²SCAN_eV": -1.16}, {"from": "free O3's O bonded to 2 O", "eV": {"r²SCAN": -7.72, "HSE06": -7.61, "PBEsol": -7.7}, "initial-state_part_in_r²SCAN_eV": -4.82, "final-state_part_in_r²SCAN_eV": -2.9}], "in_r²SCAN": {"bader_charge_without_and_with_the_hole_e": [-0.07, -0.02], "species'_gain_of_bader_electrons_with_the_hole": 0.1, "correction_for_the_hole's_images_already_included_eV": 2.23}}, {"line": "C 1s", "atom": "C3", "which_is": "C in C10H10O3Sc, bonded to H, O and 2 C", "atoms_like_it_with_itself": 2, "bond_lengths_ang": {"H": [1.09], "O": [1.45], "C": [1.52, 1.55]}, "height_over_the_clean_face's_outermost_heavy_atom_ang": 1.2, "binding_energy_eV": {"r²SCAN": 291.67, "HSE06": 291.8, "PBEsol": 291.68}, "shifts": [{"from": "free ScCp3's C bonded to H, 2 C and Sc", "eV": {"r²SCAN": 2.06, "HSE06": 2.13, "PBEsol": 1.96}, "initial-state_part_in_r²SCAN_eV": 2.22, "final-state_part_in_r²SCAN_eV": -0.16}], "in_r²SCAN": {"bader_charge_without_and_with_the_hole_e": [0.39, -0.59], "species'_gain_of_bader_electrons_with_the_hole": 0.09, "correction_for_the_hole's_images_already_included_eV": 2.21}}, {"line": "O 1s", "atom": "O4", "which_is": "O in C10H10O3Sc, bonded to C and O", "atoms_like_it_with_itself": 2, "bond_lengths_ang": {"C": [1.47], "O": [1.47]}, "hydrogen_bonds": ["accepted from O, 1.81 Å from the H"], "height_over_the_clean_face's_outermost_heavy_atom_ang": 1.7, "doubt": "Its energy was slow to settle, probably as electrons drifted into a level that the hole pulls down. So every functional's value may include some or all of that transfer, and a measured line may be split, or lie higher. ", "binding_energy_eV": {"r²SCAN": 538.7, "HSE06": 538.94, "PBEsol": 538.76}, "shifts": [{"from": "the substrate's own line", "eV": {"r²SCAN": 0.73, "HSE06": 0.98, "PBEsol": 0.82}, "initial-state_part_in_r²SCAN_eV": 1.64, "final-state_part_in_r²SCAN_eV": -0.91}, {"from": "free O3's O bonded to O", "eV": {"r²SCAN": -3.04, "HSE06": -2.82, "PBEsol": -3.01}, "initial-state_part_in_r²SCAN_eV": -0.94, "final-state_part_in_r²SCAN_eV": -2.1}], "in_r²SCAN": {"bader_charge_without_and_with_the_hole_e": [-0.56, -0.33], "species'_gain_of_bader_electrons_with_the_hole": 0.11, "range_of_the_like_atoms'_initial-state_shifts_from_this_one_eV": [0.0, 0.15], "correction_for_the_hole's_images_already_included_eV": 2.21}}, {"line": "C 1s", "atom": "C5", "which_is": "C in C10H10O3Sc, bonded to H, 2 C and Sc", "atoms_like_it_with_itself": 1, "bond_lengths_ang": {"H": [1.1], "C": [1.47, 1.52], "Sc": [2.31]}, "height_over_the_clean_face's_outermost_heavy_atom_ang": 2.1, "binding_energy_eV": {"r²SCAN": 288.97, "HSE06": 288.99, "PBEsol": 289.11}, "shifts": [{"from": "free ScCp3's C bonded to H, 2 C and Sc", "eV": {"r²SCAN": -0.63, "HSE06": -0.68, "PBEsol": -0.61}, "initial-state_part_in_r²SCAN_eV": -0.08, "final-state_part_in_r²SCAN_eV": -0.55}], "in_r²SCAN": {"bader_charge_without_and_with_the_hole_e": [-0.31, -1.15], "species'_gain_of_bader_electrons_with_the_hole": 0.11, "correction_for_the_hole's_images_already_included_eV": 2.25}}, {"line": "C 1s", "atom": "C6", "which_is": "C in C10H10O3Sc, bonded to H, 2 C and Sc", "atoms_like_it_with_itself": 5, "bond_lengths_ang": {"H": [1.08], "C": [1.41, 1.42], "Sc": [2.45]}, "height_over_the_clean_face's_outermost_heavy_atom_ang": 2.6, "binding_energy_eV": {"r²SCAN": 289.75, "HSE06": 289.83, "PBEsol": 289.83}, "shifts": [{"from": "free ScCp3's C bonded to H, 2 C and Sc", "eV": {"r²SCAN": 0.14, "HSE06": 0.16, "PBEsol": 0.1}, "initial-state_part_in_r²SCAN_eV": 0.51, "final-state_part_in_r²SCAN_eV": -0.37}], "in_r²SCAN": {"bader_charge_without_and_with_the_hole_e": [-0.18, -1.29], "species'_gain_of_bader_electrons_with_the_hole": 0.1, "range_of_the_like_atoms'_initial-state_shifts_from_this_one_eV": [-0.04, 0.06], "correction_for_the_hole's_images_already_included_eV": 2.28}}, {"line": "C 1s", "atom": "C7", "which_is": "C in C10H10O3Sc, bonded to H and 2 C", "atoms_like_it_with_itself": 1, "bond_lengths_ang": {"H": [1.08], "C": [1.35, 1.49]}, "height_over_the_clean_face's_outermost_heavy_atom_ang": 2.9, "binding_energy_eV": {"r²SCAN": 289.1, "HSE06": 289.15, "PBEsol": 289.17}, "shifts": [{"from": "free ScCp3's C bonded to H, 2 C and Sc", "eV": {"r²SCAN": -0.51, "HSE06": -0.52, "PBEsol": -0.55}, "initial-state_part_in_r²SCAN_eV": 0.04, "final-state_part_in_r²SCAN_eV": -0.55}], "in_r²SCAN": {"bader_charge_without_and_with_the_hole_e": [0.06, -1.2], "species'_gain_of_bader_electrons_with_the_hole": 0.09, "correction_for_the_hole's_images_already_included_eV": 2.29}}, {"line": "C 1s", "atom": "C8", "which_is": "C in C10H10O3Sc, bonded to H and 2 C", "atoms_like_it_with_itself": 1, "bond_lengths_ang": {"H": [1.08], "C": [1.35, 1.47]}, "height_over_the_clean_face's_outermost_heavy_atom_ang": 3.2, "binding_energy_eV": {"r²SCAN": 289.89, "HSE06": 289.98, "PBEsol": 289.91}, "shifts": [{"from": "free ScCp3's C bonded to H, 2 C and Sc", "eV": {"r²SCAN": 0.28, "HSE06": 0.32, "PBEsol": 0.19}, "initial-state_part_in_r²SCAN_eV": 0.57, "final-state_part_in_r²SCAN_eV": -0.29}], "in_r²SCAN": {"bader_charge_without_and_with_the_hole_e": [-0.15, -1.2], "species'_gain_of_bader_electrons_with_the_hole": 0.1, "correction_for_the_hole's_images_already_included_eV": 2.3}}, {"line": "O 1s", "atom": "O9", "which_is": "surface O bonded to H and Si, and to Sc of the species", "atoms_like_it_with_itself": 1, "bond_lengths_ang": {"H": [0.97], "Si": [1.68], "species Sc": [2.23]}, "height_over_the_clean_face's_outermost_heavy_atom_ang": 0.0, "binding_energy_eV": {"r²SCAN": 539.65, "HSE06": 539.65, "PBEsol": 539.52}, "shifts": [{"from": "the substrate's own line", "eV": {"r²SCAN": 1.67, "HSE06": 1.7, "PBEsol": 1.58}, "initial-state_part_in_r²SCAN_eV": 1.52, "final-state_part_in_r²SCAN_eV": 0.15}], "in_r²SCAN": {"bader_charge_without_and_with_the_hole_e": [-1.47, -0.89], "correction_for_the_hole's_images_already_included_eV": 2.1}}, {"line": "O 1s", "atom": "O10", "which_is": "surface O bonded to Si, and to Sc of the species", "atoms_like_it_with_itself": 1, "bond_lengths_ang": {"Si": [1.59], "species Sc": [1.95]}, "height_over_the_clean_face's_outermost_heavy_atom_ang": -0.4, "binding_energy_eV": {"r²SCAN": 536.01, "HSE06": 535.96, "PBEsol": 536.08}, "shifts": [{"from": "the substrate's own line", "eV": {"r²SCAN": -1.96, "HSE06": -1.99, "PBEsol": -1.86}, "initial-state_part_in_r²SCAN_eV": -1.23, "final-state_part_in_r²SCAN_eV": -0.73}], "in_r²SCAN": {"bader_charge_without_and_with_the_hole_e": [-1.49, -0.85], "correction_for_the_hole's_images_already_included_eV": 2.09}}], "agreement_of_the_functionals": {"shifts_whose_sign_they_agree_on": 11, "shifts_whose_sign_they_disagree_on": 0, "other_shifts_within_0.1_eV_of_zero_in_one_or_more": 1, "their_mean_span": "0.14 eV, or 9% of the shifts' mean size"}, "clean_face's_top_atoms'_binding_energies_in_r²SCAN_eV": ["O bonded to H and Si, 0.3 Å deep: 538.52", "O bonded to 2 Si, 1.3 Å deep: 538.13", "O bonded to 2 Si, 1.9 Å deep: 538.04", "O bonded to 2 Si, 2.9 Å deep: 537.98"], "structure": {"about": "In Å, with z along the outward normal. The atoms with lines are numbered, and the rest of the species and the slab's nearest atoms follow.", "cell_ang": [[12.857, 0.0, 0.0], [-2.052, 12.692, 0.0], [0.0, 0.0, 23.0]], "atoms": ["Sc1 0.00 0.00 0.00", "O2 1.29 5.38 0.05", "C3 0.95 3.16 0.08", "O4 2.54 4.86 0.61", "C5 0.43 2.06 0.97", "C6 -1.39 -1.40 1.45", "C7 2.55 2.71 1.80", "C8 1.42 2.03 2.06", "O9 1.90 -0.02 -1.16", "O10 -1.27 -0.06 -1.48", "C 2.43 3.40 0.48", "H 0.82 3.08 -1.00", "H 3.15 3.09 -0.29", "H 3.43 2.76 2.42", "H 1.25 1.49 2.99", "H -0.61 2.24 1.30", "C -0.65 -2.28 0.64", "C 0.71 -2.16 0.99", "C 0.81 -1.20 2.02", "C -0.49 -0.72 2.31", "H -1.06 -2.93 -0.12", "H 1.52 -2.72 0.55", "H 1.73 -0.87 2.50", "H -0.75 0.03 3.04", "H -2.46 -1.24 1.41", "O 0.35 4.41 0.51", "H 2.35 -0.87 -1.07", "Si -1.59 -0.76 -2.88", "Si 2.20 0.77 -2.61", "H 3.51 5.73 -0.65", "H -1.39 3.91 -0.32", "O 2.50 -3.26 -1.52", "O 0.88 1.61 -2.91", "O 3.47 1.74 -2.47", "O -1.12 0.25 -4.08", "O 2.41 -0.38 -3.71", "O -0.73 -2.14 -3.04", "H 3.41 -3.35 -1.20", "O -1.82 3.42 -1.04", "O -0.26 5.02 -2.47", "O -3.13 -1.20 -3.14", "O 3.92 6.19 -1.41", "O -1.87 -4.48 -2.45", "Si -1.54 4.04 -2.51", "Si -0.33 1.65 -4.01", "O 4.60 4.12 -2.94", "O 2.26 5.09 -3.25", "O -1.32 2.86 -3.59", "Si -0.84 -3.70 -3.41", "Si 4.52 2.58 -3.40"]}, "run_times": ["the ground state of a slab in VASP, in PBEsol and then r²SCAN and then HSE06, with its answer to a field (135 atoms): 1,519 s on 16 vCPUs (Intel Xeon).", "a core hole of a slab in VASP, in PBEsol and then r²SCAN and then HSE06, 10 runs (135 atoms): 986 to 1,857 s each on 16 vCPUs (AMD EPYC, Intel Xeon)."]}